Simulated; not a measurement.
{"formula": "LiAgPuCl6", "space_group": "P-31c", "property": "Bader charges", "method": {"name": "r²SCAN+U (U = 1 eV on Pu), with Bader's analysis of the density", "program": "our DFT code", "known_error": "In our tests on over 100 crystals, our DFT code's and VASP's mean charges of an element differed by 0.01 e in the median, and by about 0.3 e at most, in perchlorates, where our DFT code's match a calculation with all the electrons."}, "notes": ["A Bader charge is not an oxidation state: in a salt it's usually smaller, and in an alloy it also counts how the atoms share the space.", "Our own script averages the atoms' charges, and gives any maximum of the density on a bond between two like atoms of a non-metal or metalloid to those atoms.", "The values leave out spin–orbit coupling.", "The remaining notes are on the crystal's structure and ground state.", "r²SCAN+U can choose the wrong magnetic order, or give one to a crystal that really has none."], "caution": "The crystal's structure or ground state is in some doubt; see the notes after the results.", "values": {"mean_charges_e": {"Li": 0.92, "Ag": 0.7, "Pu": 2.29, "Cl": -0.65}, "mean_basin_volumes_Å3": {"Li": 3.7, "Ag": 19.7, "Pu": 18.1, "Cl": 30.4}}, "structure": {"cell": {"a": 6.579, "c": 11.992}, "sites": [["Li", "2c", "1/3", "2/3", 0.25], ["Ag", "2b", 0, 0, 0], ["Pu", "2d", "2/3", "1/3", 0.25], ["Cl", "12i", 0.0044, 0.3476, 0.1292]], "relaxed_in": "r²SCAN+U (U = 1 eV on Pu)", "starting_structure": "a calculated one from the Alexandria database"}, "ground_state": {"method": "r²SCAN+U", "program": "our DFT code", "energy_above_hull_meV_per_atom": 0, "magnetic_order": "ferromagnetic", "kind_of_order_is_decided_in_this_method": false}, "notes_on_the_results": {"notes": ["The remaining notes are on the crystal's structure and ground state.", "The ground state's moments on plutonium are the spins alone, without the orbital moments that spin–orbit coupling brings. The real moments on plutonium, and their order, may be quite different, or they may vanish.", "The magnetic order is undecided, since the lowest states are too close to rank with confidence.", "An order of the f orbitals strains the crystal by up to 0.7% and shifts atoms by up to 0.06 Å, which is averaged out in the structure that is given."]}, "run_times": {"this_property": ["Our DFT code, r²SCAN+U single point with Bader charges (18 atoms, 128 k-points, spin-polarised): 2.8 min on 16 vCPUs (Intel Xeon)."]}}